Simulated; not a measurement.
{"formula": "AlVO4", "space_group": "I-4", "property": "refractive index and optical absorption", "method": {"name": "r²SCAN by independent particles, moved to HSE06's gap, without excitons, local fields, phonons or spin–orbit coupling", "program": "dft", "known_error": "In our tests on 54 crystals with direct gaps over 1.2 eV, it missed the refractive index measured below the gap by 3% on average, while Abbe numbers were about a quarter too high, and absorption near the edge was often only half the measured."}, "notes": ["The onsets share the error of HSE06's gap. In our tests on 35 oxides of early transition metals to which it gave over 4 eV, HSE06's gap was always wider than the measured one, mostly an edge of absorption, by 1.0 eV on average.", "The remaining notes are on the crystal's structure and ground state.", "In our tests on thirteen oxides of pentavalent V, the gap in r²SCAN was from 13% narrower than the measured one to 30% wider, and more often wider."], "caution": "The crystal's structure or ground state is in some doubt; see the notes after the results.", "values": {"refractive_index_at_long_wavelengths": 1.63, "electronic_permittivity": 2.66, "refractive_index_at_589_nm": 1.67, "birefringence_at_long_wavelengths": 0.001, "birefringence_at_589_nm": 0.002, "abbe_number": 23, "onset_of_direct_absorption_at_1_per_μm_eV": 5.18, "onset_above_band_gap_eV": 0.16, "onset_of_direct_absorption_at_10_per_μm_eV": 5.22, "direct_absorption_at_589_nm_per_μm": 0, "efficiency_of_an_ideal_solar_cell_0.5_μm_thick_by_direct_absorption_percent": 0.0}, "structure": {"cell": {"a": 5.547, "c": 7.937}, "sites": [["Al", "2a", 0, 0, 0], ["V", "2c", 0, 0.5, 0.25], ["O", "8g", 0.0439, 0.2536, 0.1267]], "relaxed_in": "r²SCAN", "starting_structure": "a calculated one from the Alexandria database"}, "ground_state": {"method": "r²SCAN", "program": "dft", "energy_above_hull_meV_per_atom": 40, "magnetic_order": "none"}, "notes_on_the_results": {"notes": ["Every transition is moved up by 1.23 eV, which makes the least direct gap 5.18 eV, as in HSE06. The band gap in HSE06 is 5.02 eV, and without phonons nothing is absorbed between the two.", "The transition across r²SCAN's least direct gap, at Γ, is weak: its Kane energy 2|p|²/m is 0.49 eV, as a mean over polarisations (0.74 across c and 0.00 along c). That is summed over the 2 transitions within about 0.03 eV of the lowest. The first transition at that point whose mean Kane energy is 1 eV or more lies 0.07 eV higher. But absorption is strong just above that gap, so the transition across the least direct gap doesn't describe the edge.", "Up to 12 eV, the mean ε₂, smoothed by 0.1 eV, has 5 peaks, of which the lowest in energy and the most prominent are 4.8 at 5.5 eV, 5.5 at 7.1 eV, 2.3 at 9.1 eV and 4.4 at 10.4 eV.", "The remaining notes are on the crystal's structure and ground state.", "The crystal lies 40 meV per atom above another structure of this formula, one from the Materials Project in space group P-1."]}, "run_times": {"this_property": ["HSE06 single point with band energies (6 atoms, 4×4×4 k-mesh, bands at 1 k-point): 7 s on 16 vCPUs (AMD EPYC).", "r²SCAN single point with independent-particle optics (6 atoms, 5×5×5 k-mesh, 50 bands, k·p interpolation between the k-points): 17 s on 4 vCPUs (AMD EPYC).", "r²SCAN single point with independent-particle optics (6 atoms, 5×5×5 k-mesh, 1 k-point for the optics, 18 empty bands): 6 s on 4 vCPUs (AMD EPYC).", "Together these used 3.4 vCPU-minutes."]}}